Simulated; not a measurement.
{"formula": "TlGeAsO4", "space_group": "P2_1/m", "property": "electric field gradients and quadrupole couplings", "method": {"name": "r²SCAN+rVV10", "program": "dft", "known_error": "In our tests on 74 crystals, 83 quadrupole couplings of various elements lay typically 10% from the measured ones, and within 25% four times in five, though small ones can be far off."}, "notes": ["The gradients are for atoms at rest. Vzz is the tensor's principal value of largest size. A coupling is the size of eQVzz/h, for the isotope's tabulated quadrupole moment Q (Stone, IAEA, INDC(NDS)-0833, 2021). A site's number counts its element's sites in the structure's order.", "Spin–orbit coupling is left out, which can move the gradients at and beside Tl. In our tests it moved some heavy elements' by next to nothing, and Bi's in Bi₂Se₃ by over half.", "We haven't compared a gradient at Tl with measurement, so the known error doesn't cover it.", "The remaining notes are on the crystal's structure and ground state.", "The gap in r²SCAN+rVV10 is typically 20 to 30% too narrow, by our tests.", "With spin–orbit coupling a gap in r²SCAN+rVV10 is usually too narrow, so it needn't be nearer the real one than the gap without."], "caution": "Some of these results are doubtful; see the notes after them.", "structure": {"cell": {"a": 6.508, "b": 5.436, "c": 7.288, "beta": 105.1}, "sites": [["Tl", "2e", 0.2313, 0.25, 0.0229], ["Ge", "2e", 0.7981, 0.25, 0.3142], ["As", "2e", 0.2693, 0.25, 0.5064], ["O", "2e", 0.0015, 0.25, 0.5345], ["O", "2e", 0.8803, 0.25, 0.1115], ["O", "4f", 0.3676, 0.0068, 0.6697]], "relaxed_in": "r²SCAN+rVV10", "starting_structure": "a calculated one from the Alexandria database"}, "values": {"sites": {"Tl": {"Vzz_1e21_V_per_m2": -12.6, "asymmetry": 0.94}, "Ge": {"Vzz_1e21_V_per_m2": -10.8, "asymmetry": 0.12, "isotope": "73Ge", "quadrupole_coupling_size_MHz": 51.0, "highest_NQR_line_MHz": 8.49}, "As": {"Vzz_1e21_V_per_m2": -26.5, "asymmetry": 0.19, "Vzz_axis": "at 60° to its shortest bond (to O)", "isotope": "75As", "quadrupole_coupling_size_MHz": 200, "highest_NQR_line_MHz": 100}, "O1": {"Vzz_1e21_V_per_m2": -10.6, "asymmetry": 0.84, "isotope": "17O", "quadrupole_coupling_size_MHz": 6.57, "highest_NQR_line_MHz": 1.78}, "O2": {"Vzz_1e21_V_per_m2": 10.4, "asymmetry": 0.0, "isotope": "17O", "quadrupole_coupling_size_MHz": 6.41, "highest_NQR_line_MHz": 1.92}, "O3": {"Vzz_1e21_V_per_m2": 11.3, "asymmetry": 0.75, "isotope": "17O", "quadrupole_coupling_size_MHz": 6.98, "highest_NQR_line_MHz": 1.92}}}, "ground_state": {"method": "r²SCAN+rVV10", "program": "dft", "energy_above_hull_meV_per_atom": 99, "magnetic_order": "none"}, "notes_on_the_results": {"notes": ["By Löwdin's projections, As's p orbital along the axis of Vzz holds 0.97 electrons, and the two across it 0.56 each on average. These counts move charge from anions to cations, so they compare only between sites with like neighbours, and to about 0.03 electron. In our tests such counts followed large changes of a gradient, but not always those of about 10%.", "Where the asymmetry is near 1, Vzz's sign and axis say little."]}, "run_times": {"this_property": ["r²SCAN+rVV10 single point with electric field gradients (14 atoms, 150 k-points): 11 s on 16 vCPUs (Intel Xeon).", "r²SCAN+rVV10 single point (14 atoms, 150 k-points): 16 s on 16 vCPUs (Intel Xeon).", "Together these used 7.2 vCPU-minutes."]}}